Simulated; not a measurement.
{"formula": "KAgCoBr4", "space_group": "I-4", "property": "relaxed structure and formation energy", "method": {"name": "r²SCAN+U+rVV10 (U = 2.3 eV on Co)", "program": "dft", "known_error": "On oxides and halides with a U in our tests, it missed measured formation enthalpies by 0.03 eV per atom and volumes by 2% on average. Its competing phases and elements may have used any of our builds. Put on one zero, their energies agreed within 0.13 meV per atom in nine of ten, but about one magnetic run in fifty ended in another state."}, "notes": ["A learned potential took the relaxation's first steps, and DFT finished it. No distortion of lower symmetry was looked for, except any that an order of spins or orbitals brings, so the crystal may be unstable against one.", "The hull is built from a list of measured and predicted phases of these elements, in the same method. Most of those were relaxed by a learned potential and then loosely by DFT, which in a few left the potential's cell as it was.", "The energies of the metals with a U, and of O₂, F₂ and Cl₂, each have a shift that is fitted to measured formation enthalpies.", "The formation energy is relative to bcc K, fcc Ag, Co's fitted energy and solid Br₂.", "Our list of phases has no other structure of this formula, so none was compared.", "In our tests on five chlorides and bromides, the gap in r²SCAN with a U was up to 1.5 eV too narrow.", "r²SCAN+U+rVV10 can choose the wrong magnetic order, or give one to a crystal that really has none."], "caution": "Some of these results are doubtful; see the notes after them.", "values": {"formation_energy_eV_per_atom": -0.915, "energy_above_hull_meV_per_atom": 72, "band_gap_eV": 2.39, "gap_is_direct": false, "least_direct_gap_eV": 2.47, "density_g_per_cm3": 3.95, "volume_Å3_per_atom": 31.57, "magnetic_order": "ferromagnetic", "kind_of_order_is_decided_in_this_method": false, "net_moment_μB_per_formula_unit": 3.0, "dimensions_of_bonding": 3, "is_polar": false, "nearest_neighbours_Å": {"Co–Br": 2.45, "Ag–Br": 2.68, "K–Br": 3.22}, "neighbours": {"K": "8 Br (4 at 3.22 and 4 at 3.58 Å) [distorted KBr₈ triangular dodecahedron]", "Ag": "4 Br at 2.68 Å [AgBr₄ tetrahedron, angles 106 to 118°]", "Co": "4 Br at 2.45 Å [CoBr₄, with angles of 94 and 148°]", "Br": "1 Co at 2.45 Å, 1 Ag at 2.68 Å (Co–Br–Ag 110°) and 2 K at 3.22 and 3.58 Å"}, "lowest_mixture_of_other_formulas": [{"formula": "KCoBr3", "space_group": "Pnma", "share_of_atoms": 0.714, "formation_energy_eV_per_atom": -1.208, "structure_is_by_analogy": true}, {"formula": "AgBr", "space_group": "Fm-3m", "share_of_atoms": 0.286, "formation_energy_eV_per_atom": -0.436, "structure_is_from": "the Materials Project"}], "energy_above_that_mixture_meV_per_atom": 72}, "structure": {"cell": {"a": 7.307, "c": 8.279}, "sites": [["K", "2a", 0, 0, 0], ["Ag", "2b", 0, 0, 0.5], ["Co", "2c", 0, 0.5, 0.25], ["Br", "8g", 0.1962, 0.2441, 0.3323]], "relaxed_in": "r²SCAN+U+rVV10 (U = 2.3 eV on Co)", "before_relaxation": {"source": "a calculated one from the Alexandria database", "space_group": "I-4", "cell": {"a": 7.3, "c": 10.126}, "sites": [["K", "2a", 0, 0, 0], ["Ag", "2b", 0, 0, 0.5], ["Co", "2c", 0, 0.5, 0.25], ["Br", "8g", 0.1743, 0.2642, 0.359]]}}, "notes_on_the_results": {"notes": ["The lowest orders that were compared lie within 1 meV per magnetic atom of each other, so in this method the crystal would order only below about 10 K, if at all, unless other pairs of spins couple more strongly.", "The crystal's relaxation moved far from the starting structure.", "Through its 4 Br, Ag shares corners with 4 Co. Through its 4 Br, Co shares corners with 4 Ag. That count leaves out K.", "The magnetic order is undecided, since the lowest states are too close to rank with confidence.", "Occupations of the d shells' natural orbitals, out of 1 for each spin, with U = 2.3 eV on Co: Co, majority 1.00 × 4, 0.99 and minority 0.99 × 2, 0.20, 0.07 × 2.", "The electrons with a U may settle in several states, and this is the lowest that a search found in this cell.", "The band gap is indirect, from the zone-boundary point k = (0, 0, 1) to the zone-boundary point k = (0.5, 0, 0.5). Both edges of the gap belong to the minority spin. The least direct gap within one spin lies at the zone-boundary point k = (0, 0, 1). Here k is in the reciprocal axes of the conventional cell."]}, "run_times": {"relaxation_and_ground_state": ["The learned potential PET-OMat, first guess at the structure, which DFT may not use (7 atoms): 8 s on 4 vCPUs (AMD EPYC).", "r²SCAN+U+rVV10 single point, 10 runs (spin-polarised): from 10 s (7 atoms, 3×3×3 k-mesh, light settings) to 41 s (7 atoms, 192 k-points) on 4 vCPUs (Intel Xeon), summing to 3.7 min.", "r²SCAN+U+rVV10 single point, 5 runs (14 atoms, spin-polarised): from 14 s (32 k-points, light settings) to 33 s (96 k-points) on 16 vCPUs (Intel Xeon), summing to 1.9 min.", "r²SCAN+U+rVV10 search for the lowest filling of the orbitals, 2 runs (7 atoms, spin-polarised, light settings): 22 s (16 k-points) and 74 s (2×2×2 k-mesh) on 4 vCPUs (Intel Xeon).", "r²SCAN+U+rVV10 relaxation, 2 runs (7 atoms, 4×4×4 k-mesh, spin-polarised): 18 s (2 steps) and 30 s (9 steps) on 16 vCPUs (Intel Xeon).", "r²SCAN+U+rVV10 single point (7 atoms, 4×4×4 k-mesh, light settings): 23 s on 4 vCPUs (Intel Xeon).", "r²SCAN+U+rVV10 single point with band energies, 2 runs (7 atoms, 192 k-points, spin-polarised): 25 s (bands at 10 k-points) and 27 s (bands at 43 k-points) on 16 vCPUs (Intel Xeon).", "Together these used 80 vCPU-minutes."]}}